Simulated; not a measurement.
{"formula": "WO3", "space_group": "P-1", "property": "point defect", "of": {"defect": "interstitial Li"}, "method": {"name": "DD-RSH-CAM supercell at one k-point, with the atoms held where r²SCAN left them after a search in PBEsol, and corrected for its size", "program": "VASP 6.6.1, with our DFT code for the band gap and the permittivities, and pydefect 0.10.1 for the correction", "known_error": "This sort of defect wasn't checked systematically, but donors' levels deeper than 0.1 eV were 0.4 eV from measured ones on average, and anion vacancies' 0.2 eV."}, "notes": ["Charges from +1 to −1 were calculated, in a supercell of 64 atoms whose images lie 10.5 Å apart. There, at one mean-value k-point, away from Γ, VASP relaxed nine defect structures with PBEsol, and then, with r²SCAN, the best at each charge that the defect held. A relaxation stops, often at its first step in the second functional, once it is predicted to gain under 4 meV more in the first or 8 meV in the second, and that gain is counted. One that runs out of steps may have up to 50 meV left. The size correction (after Kumagai and Oba) uses a static permittivity of 11 to 79 by axis.", "Only its likeliest places were calculated, so a lower one may have been missed.", "The remaining notes are on the crystal's structure and ground state.", "The gap in r²SCAN is typically 20 to 30% too narrow, by our tests."], "caution": "Some of these results are doubtful; see the notes after them.", "values": {"stable_charges": null, "transition_levels": null}, "structure": {"cell": {"a": 7.361, "b": 7.525, "c": 7.734, "alpha": 89.02, "beta": 89.31, "gamma": 89.33}, "sites": [["W", "2i", 0.2429, 0.022, 0.284], ["W", "2i", 0.2488, 0.5244, 0.2167], ["W", "2i", 0.2514, 0.5292, 0.7192], ["W", "2i", 0.257, 0.0267, 0.7815], ["O", "2i", -0.0001, 0.9667, 0.2828], ["O", "2i", 0.0019, 0.4663, 0.7805], ["O", "2i", 0.2178, 0.5351, 0.4947], ["O", "2i", 0.2154, 0.0342, 1.0052], ["O", "2i", 0.2169, 0.2586, 0.276], ["O", "2i", 0.214, 0.7588, 0.7693], ["O", "2i", 0.2855, 0.7589, 0.2246], ["O", "2i", 0.2835, 0.2585, 0.731], ["O", "2i", 0.2823, 0.488, 0.9947], ["O", "2i", 0.2843, 0.9871, 0.5054], ["O", "2i", 0.4979, 0.4655, 0.282], ["O", "2i", 0.4996, 0.0331, 0.2153]], "relaxed_in": "r²SCAN", "starting_structure": "a measured one from the Crystallography Open Database"}, "ground_state": {"method": "r²SCAN", "program": "our DFT code", "energy_above_hull_meV_per_atom": 0, "magnetic_order": "none"}, "notes_on_the_results": {"notes": ["VASP then ran DD-RSH-CAM on two of the defect's structures and on the perfect cell, with the atoms held. Those are the states that were stable in r²SCAN or might become so, and the hybrid hasn't tested any other charge. The valence-band top is the perfect cell's highest level, moved by r²SCAN's step from its k-point to the true top, and the gap of 3.8 eV is DD-RSH-CAM's by our DFT code. These values leave out spin–orbit coupling, which narrows the ground state's gap by 0.05 eV. DD-RSH-CAM's share of exact exchange falls from 100% at short range to 19% at long range, which is the inverse of the crystal's electronic permittivity, and is half way between at 0.4 Å. Where a band edge is made of d levels whose shell isn't full, DD-RSH-CAM's gap can be far too wide: by 1 to 3 eV in the monoxides from MnO to NiO (Liu et al., 2020, J. Phys.: Condens. Matter 32, 015502). In our tests it is 0.7 eV too wide in TiO₂, whose shell is empty, and in LiCoO₂, whose cobalt has no moment, it is 6.5 eV where HSE06 gives 4.2.", "Its levels in DD-RSH-CAM aren't settled, since at a charge of 0 a carrier has a wide orbital, which in so small a cell gains up to 0.4 eV too much by exchange with itself.", "Counting from the valence-band top, the study from r²SCAN's energies, in HSE06's gap of 3.0 eV, has (+1/0) shallow, under 0.01 eV from the conduction-band bottom by a hydrogen-like model.", "These further numbers aren't settled. By DD-RSH-CAM's own states, at +1 and 0, (+1/0) lies 0.15 eV below the conduction-band bottom. The energy of so spread an electron depends on the cell. At its one k-point, the perfect crystal's lowest empty level lies 0.19 eV above the conduction-band bottom, and the electron gains up to 0.36 eV by exchange with itself."]}, "run_times": {"this_property": ["Our DFT code, r²SCAN DFPT permittivity and Born charges with their ground state (32 atoms, 36 k-points, further k-points of its own for the field's response): 7.0 min on 16 vCPUs (Intel Xeon).", "Our DFT code, RPA@r²SCAN dielectric matrix at one q-point with its ground state (32 atoms, 2 k-points, 1,787 empty bands, 150 eV screening cutoff): 60 s on 16 vCPUs (AMD EPYC).", "Our DFT code, DD-RSH-CAM single point (32 atoms, 3×3×3 k-mesh): 2.0 min on 32 vCPUs (AMD EPYC).", "Our DFT code, r²SCAN single point (32 atoms, 3×3×3 k-mesh): 17 s on 4 vCPUs (Intel Xeon 6975P-C).", "Our DFT code, HSE06 single point (32 atoms, 3×3×3 k-mesh): 2.1 min on 32 vCPUs (AMD EPYC).", "Our DFT code, r²SCAN single point with band energies (32 atoms, 48 k-points, bands at 4 k-points): 31 s on 16 vCPUs (Intel Xeon).", "Our DFT code, r²SCAN DFPT Γ-point phonons, permittivity and Born charges with their ground state (32 atoms, 36 k-points, further k-points of its own for the field's response): 4.0 min on 16 vCPUs (AMD EPYC).", "pydefect, finite-size charge corrections, 12 runs: 2 to 3 s each on 4 vCPUs (AMD EPYC), summing to 25 s.", "Its runs, timed or not, include those on the perfect crystal, and the semilocal search for the defect's structures."]}}